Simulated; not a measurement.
{"formula": "KAg2InF6", "space_group": "P2_1/c", "property": "relaxed structure and formation energy", "method": {"name": "r²SCAN", "program": "dft", "known_error": "On oxides and halides in our tests, it missed measured formation enthalpies by 0.07 eV per atom and volumes by 1% on average. Its competing phases and elements may have used any of our builds. Put on one zero, their energies agreed within 0.13 meV per atom in nine of ten, but about one magnetic run in fifty ended in another state."}, "notes": ["A learned potential took the relaxation's first steps, and DFT finished it. No distortion of lower symmetry was looked for, except any that an order of spins or orbitals brings, so the crystal may be unstable against one.", "The hull is built from a list of measured and predicted phases of these elements, in the same method. Most of those were relaxed by a learned potential and then loosely by DFT, which in a few left the potential's cell as it was.", "In our tests the cohesive energies of 22 transition metals missed by 0.4 eV per atom on average, and a compound carries its elements' errors in proportion.", "A label such as F1 counts that element's sites, in the structure's order.", "The formation energy is relative to bcc K, fcc Ag, tetragonal In and F₂ molecules.", "Our list of phases has no other structure of this formula, so none was compared.", "r²SCAN puts Cu's and Ag's filled d levels too high, so such a compound's gap is typically 1 to 2 eV too narrow, and can close."], "values": {"formation_energy_eV_per_atom": -2.207, "energy_above_hull_meV_per_atom": 22, "cohesive_energy_eV_per_atom": 3.63, "band_gap_eV": 2.17, "gap_is_direct": false, "least_direct_gap_eV": 2.24, "density_g_per_cm3": 5.03, "volume_Å3_per_atom": 15.98, "magnetic_order": "none", "dimensions_of_bonding": 3, "is_polar": false, "nearest_neighbours_Å": {"In–F": 2.06, "Ag–F": 2.36, "K–F": 2.5}, "neighbours": {"K": "6 F (2 at 2.50, 2 at 2.64 and 2 at 2.71 Å) [KF₆ octahedron, angles 75 to 105°]", "Ag": "6 F at 2.36 to 2.71 Å [1 more F at 3.15 Å]", "In": "6 F (2 at 2.06, 2 at 2.09 and 2 at 2.10 Å) [InF₆ octahedron, angles 87 to 93°]", "F1": "1 In at 2.06 Å, 2 Ag at 2.42 and 2.71 Å and 1 K at 2.50 Å", "F2": "1 In at 2.10 Å, 2 Ag at 2.37 and 2.69 Å and 1 K at 2.71 Å", "F3": "1 In at 2.09 Å, 2 Ag at 2.36 and 2.51 Å and 1 K at 2.64 Å"}, "shortest_distances_of_other_pairs_Å": {"K–Ag": 3.48, "Ag–In": 3.57}, "lowest_mixture_of_other_formulas": [{"formula": "Ag2InF5", "space_group": "Pnma", "share_of_atoms": 0.4, "formation_energy_eV_per_atom": -2.009, "structure_is_from": "Alexandria"}, {"formula": "K2InF5", "space_group": "Pnma", "share_of_atoms": 0.4, "formation_energy_eV_per_atom": -2.983, "structure_is_by_analogy": true}, {"formula": "AgF", "space_group": "P6_3/mmc", "share_of_atoms": 0.2, "formation_energy_eV_per_atom": -1.159, "structure_is_from": "our own calculations"}], "energy_above_that_mixture_meV_per_atom": 22}, "structure": {"cell": {"a": 5.958, "b": 6.313, "c": 10.245, "beta": 123.95}, "sites": [["K", "2a", 0, 0, 0], ["Ag", "4e", 0.22, 0.0477, 0.7349], ["In", "2d", 0.5, 0, 0.5], ["F", "4e", 0.1654, 0.1562, 0.4628], ["F", "4e", 0.2459, 0.7365, 0.3938], ["F", "4e", 0.4125, 0.11, 0.2834]], "relaxed_in": "r²SCAN", "before_relaxation": {"source": "a calculated one from the Alexandria database", "space_group": "P2_1/c", "cell": {"a": 6.111, "b": 6.367, "c": 10.651, "beta": 124.43}, "sites": [["K", "2a", 0, 0, 0], ["Ag", "4e", 0.2235, 0.0431, 0.7321], ["In", "2d", 0.5, 0, 0.5], ["F", "4e", 0.1659, 0.1545, 0.4633], ["F", "4e", 0.2512, 0.733, 0.3963], ["F", "4e", 0.409, 0.1107, 0.2864]]}}, "notes_on_the_results": {"notes": ["Through its 6 F, Ag shares edges with 1 Ag and 2 In, and corners with 4 Ag (Ag–F–Ag 113 to 134°) and 2 In. Through its 6 F, In shares edges with 4 Ag, and corners with 4 Ag. That count leaves out K.", "The AgF in the mixture lies 20 meV per atom below a measured form, which is in space group Fm-3m (COD 9008598).", "The relaxed crystal is itself among the listed phases, one from Alexandria.", "No moments survive from a start with parallel spins.", "The band gap is indirect, from a point near k = (0.36, 0, −0.55) to Γ. The least direct gap lies at Γ. Here k is in the reciprocal axes of the conventional cell."]}, "run_times": {"relaxation_and_ground_state": ["The learned potential PET-MAD, first guess at the structure, which DFT may not use (20 atoms): 21 s on 4 vCPUs (AMD EPYC).", "r²SCAN single point (20 atoms, 36 k-points, spin-polarised): 12 s on 4 vCPUs (AMD EPYC).", "r²SCAN single point (20 atoms, 120 k-points): 5 s on 16 vCPUs (AMD EPYC).", "r²SCAN relaxation (20 atoms, 36 k-points, 6 steps): 15 s on 16 vCPUs (Intel Xeon).", "r²SCAN single point with band energies (20 atoms, 36 k-points, bands at 92 k-points): 9 s on 16 vCPUs (AMD EPYC).", "r²SCAN single point with band energies (20 atoms, 36 k-points, bands at 16 k-points): 8 s on 4 vCPUs (AMD EPYC).", "Together these used 10 vCPU-minutes."]}}